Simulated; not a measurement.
{"formula": "BaGe2As2", "space_group": "P4_2mc", "property": "infrared spectrum", "method": {"name": "r²SCAN+rVV10, from the harmonic vibrations at Γ and the Born charges, with the response to a field in r²SCAN", "program": "dft", "known_error": "In our tests of r²SCAN on 200 measured infrared and Raman lines of 41 crystals, half of the frequencies were within 1.6% and nine in ten within 7%, soft ones worst, but no intensity was compared with a measurement."}, "notes": ["By symmetry, the optical modes are 9B1 + 5B2, seen in Raman spectra alone; 8A1 + 15E, seen in both Raman and infrared spectra; and 5A2, seen in neither.", "Only a few kinds of bond are examined in naming a mode's motion, so it may also stretch others.", "The lines are at their harmonic, transverse frequencies. Stability away from Γ wasn't calculated. Intensities are areas, averaged over directions and for a mole of the formula as it's written. A relative one has the largest as 100, and is null where symmetry forbids the line. Brackets give the direction of the field that is absorbed. Only the main shares of the kinetic energy are given."], "caution": "The crystal's structure or ground state is in some doubt; see the notes after the results.", "values": {"infrared_active_lines": 23, "strongest_line_cm-1": 261, "its_intensity_km_per_mol": 292, "total_intensity_km_per_mol": 910, "highest_polar_longitudinal_frequency_cm-1": 272, "lines": [{"frequency_cm-1": 50, "symmetry": "E (⊥ c)", "relative_intensity": 0, "raman_active": true, "kinetic_energy": "Ba 96%"}, {"frequency_cm-1": 57, "symmetry": "E (⊥ c)", "relative_intensity": 0, "raman_active": true, "kinetic_energy": "Ba 90%"}, {"frequency_cm-1": 60, "symmetry": "A1 (∥ c)", "relative_intensity": 0, "raman_active": true, "kinetic_energy": "Ba 90%"}, {"frequency_cm-1": 67, "symmetry": "E (⊥ c)", "relative_intensity": 21, "raman_active": true, "kinetic_energy": "Ba 51%, Ge 30%, As 19%"}, {"frequency_cm-1": 68, "symmetry": "B1", "relative_intensity": null, "raman_active": true, "kinetic_energy": "Ba 85%"}, {"frequency_cm-1": 75, "symmetry": "B2", "relative_intensity": null, "raman_active": true, "kinetic_energy": "As 91%"}, {"frequency_cm-1": 76, "symmetry": "A1 (∥ c)", "relative_intensity": 7, "raman_active": true, "kinetic_energy": "Ba 59%, Ge 32%"}, {"frequency_cm-1": 77, "symmetry": "E (⊥ c)", "relative_intensity": 3, "raman_active": true, "kinetic_energy": "Ge 52%, As 40%"}, {"frequency_cm-1": 78, "symmetry": "A2", "relative_intensity": null, "raman_active": false, "kinetic_energy": "As 62%, Ge 38%"}, {"frequency_cm-1": 79, "symmetry": "B1", "relative_intensity": null, "raman_active": true, "kinetic_energy": "Ba 72%, Ge 16%"}, {"frequency_cm-1": 82, "symmetry": "E (⊥ c)", "relative_intensity": 2, "raman_active": true, "kinetic_energy": "As 58%, Ge 36%"}, {"frequency_cm-1": 88, "symmetry": "E (⊥ c)", "relative_intensity": 12, "raman_active": true, "kinetic_energy": "Ba 45%, As 35%, Ge 20%"}, {"frequency_cm-1": 98, "symmetry": "E (⊥ c)", "relative_intensity": 8, "raman_active": true, "kinetic_energy": "Ge 51%, As 36%"}, {"frequency_cm-1": 99, "symmetry": "A2", "relative_intensity": null, "raman_active": false, "kinetic_energy": "As 96%"}, {"frequency_cm-1": 102, "symmetry": "B2", "relative_intensity": null, "raman_active": true, "kinetic_energy": "As 64%, Ge 36%"}, {"frequency_cm-1": 112, "symmetry": "B2", "relative_intensity": null, "raman_active": true, "kinetic_energy": "As 67%, Ge 33%"}, {"frequency_cm-1": 118, "symmetry": "E (⊥ c)", "relative_intensity": 29, "raman_active": true, "kinetic_energy": "As 51%, Ba 29%, Ge 20%"}, {"frequency_cm-1": 120, "symmetry": "A2", "relative_intensity": null, "raman_active": false, "kinetic_energy": "As 68%, Ge 32%"}, {"frequency_cm-1": 122, "symmetry": "A1 (∥ c)", "relative_intensity": 45, "raman_active": true, "kinetic_energy": "As 76%, Ba 19%"}, {"frequency_cm-1": 125, "symmetry": "E (⊥ c)", "relative_intensity": 0, "raman_active": true, "kinetic_energy": "As 66%, Ge 30%"}, {"frequency_cm-1": 127, "symmetry": "B1", "relative_intensity": null, "raman_active": true, "kinetic_energy": "As 47%, Ge 32%, Ba 21%"}, {"frequency_cm-1": 131, "symmetry": "B1", "relative_intensity": null, "raman_active": true, "kinetic_energy": "As 62%, Ge 21%, Ba 16%"}, {"frequency_cm-1": 134, "symmetry": "E (⊥ c)", "relative_intensity": 33, "raman_active": true, "kinetic_energy": "Ge 46%, As 29%, Ba 25%"}, {"frequency_cm-1": 150, "symmetry": "B1", "relative_intensity": null, "raman_active": true, "kinetic_energy": "Ge 49%, As 48%"}, {"frequency_cm-1": 153, "symmetry": "A1 (∥ c)", "relative_intensity": 1, "raman_active": true, "kinetic_energy": "As 56%, Ge 44%"}, {"frequency_cm-1": 175, "symmetry": "B1", "relative_intensity": null, "raman_active": true, "kinetic_energy": "Ge 62%, As 36%", "motion": "stretches Ge–Ge"}, {"frequency_cm-1": 187, "symmetry": "A1 (∥ c)", "relative_intensity": 13, "raman_active": true, "kinetic_energy": "Ge 70%, As 30%", "motion": "stretches Ge–Ge"}, {"frequency_cm-1": 203, "symmetry": "E (⊥ c)", "relative_intensity": 2, "raman_active": true, "kinetic_energy": "As 60%, Ge 40%"}, {"frequency_cm-1": 224, "symmetry": "E (⊥ c)", "relative_intensity": 4, "raman_active": true, "kinetic_energy": "As 65%, Ge 35%", "motion": "stretches Ge–As"}, {"frequency_cm-1": 233, "symmetry": "B1", "relative_intensity": null, "raman_active": true, "kinetic_energy": "Ge 61%, As 39%", "motion": "stretches Ge–As and Ge–Ge"}, {"frequency_cm-1": 241, "symmetry": "A1 (∥ c)", "relative_intensity": 19, "raman_active": true, "kinetic_energy": "Ge 53%, As 46%", "motion": "stretches Ge–As and Ge–Ge"}, {"frequency_cm-1": 242, "symmetry": "A1 (∥ c)", "relative_intensity": 2, "raman_active": true, "kinetic_energy": "Ge 62%, As 38%", "motion": "stretches Ge–As and Ge–Ge"}, {"frequency_cm-1": 249, "symmetry": "B2", "relative_intensity": null, "raman_active": true, "kinetic_energy": "Ge 57%, As 43%", "motion": "stretches Ge–As"}, {"frequency_cm-1": 254, "symmetry": "E (⊥ c)", "relative_intensity": 3, "raman_active": true, "kinetic_energy": "Ge 62%, As 38%", "motion": "stretches Ge–As"}, {"frequency_cm-1": 255, "symmetry": "B1", "relative_intensity": null, "raman_active": true, "kinetic_energy": "Ge 55%, As 45%", "motion": "stretches Ge–As"}, {"frequency_cm-1": 257, "symmetry": "A2", "relative_intensity": null, "raman_active": false, "kinetic_energy": "Ge 56%, As 44%", "motion": "stretches Ge–As"}, {"frequency_cm-1": 261, "symmetry": "E (⊥ c)", "relative_intensity": 100, "raman_active": true, "kinetic_energy": "Ge 58%, As 42%", "motion": "stretches Ge–As"}, {"frequency_cm-1": 266, "symmetry": "A1 (∥ c)", "relative_intensity": 5, "raman_active": true, "kinetic_energy": "Ge 95%", "motion": "stretches Ge–Ge"}, {"frequency_cm-1": 266, "symmetry": "A2", "relative_intensity": null, "raman_active": false, "kinetic_energy": "Ge 70%, As 30%", "motion": "stretches Ge–As"}, {"frequency_cm-1": 268, "symmetry": "B2", "relative_intensity": null, "raman_active": true, "kinetic_energy": "Ge 65%, As 35%", "motion": "stretches Ge–As"}, {"frequency_cm-1": 272, "symmetry": "E (⊥ c)", "relative_intensity": 0, "raman_active": true, "kinetic_energy": "Ge 81%, As 18%", "motion": "stretches Ge–Ge and Ge–As"}, {"frequency_cm-1": 278, "symmetry": "B1", "relative_intensity": null, "raman_active": true, "kinetic_energy": "Ge 92%", "motion": "stretches Ge–Ge"}]}, "structure": {"cell": {"a": 7.815, "c": 8.663}, "sites": [["Ba", "2a", 0, 0, 0], ["Ba", "2c", 0, 0.5, 0.023], ["Ge", "4e", 0.1633, 0.5, 0.6076], ["Ge", "4e", 0.3346, 0.5, 0.3673], ["As", "8f", 0.2307, 0.2457, 0.7555]], "relaxed_in": "r²SCAN+rVV10", "starting_structure": "a measured one from the Crystallography Open Database"}, "ground_state": {"method": "r²SCAN+rVV10", "program": "dft", "energy_above_hull_meV_per_atom": 0, "magnetic_order": "none"}, "notes_on_the_results": {"notes": ["The Born charges, as means over directions and each element's atoms, are 3.18 for Ba, 1.04 for Ge and −2.63 for As. A line's dipole needn't follow from the mean Born charges, since their principal values run from 1.94 to 3.89 for Ba, from 0.25 to 2.09 for Ge and from −3.21 to −1.93 for As.", "The remaining notes are on the crystal's structure and ground state.", "In r²SCAN+rVV10, a gap as narrow as this crystal's is often half the real one, or less."]}, "run_times": {"this_property": ["r²SCAN+rVV10 finite-difference Γ-point phonons with their ground state (20 atoms, 5×5×5 k-mesh): 9.1 min on 16 vCPUs (AMD EPYC).", "r²SCAN DFPT permittivity and Born charges with their ground state (20 atoms, 5×5×5 k-mesh, further k-points of its own for the field's response): 3.7 min on 16 vCPUs (AMD EPYC).", "Together these used 3.4 vCPU-hours."]}}